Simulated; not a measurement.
{"formula": "ScPt7Si2", "space_group": "I4/mmm", "property": "plasma frequency and Fermi velocity", "method": {"name": "r²SCAN", "program": "The DFT code and BoltzTraP2 26.3.1", "known_error": "In our tests on 28 metals, its plasma frequencies missed the measured ones by 13% in the median and were mostly too high, most of all in the magnets Fe and FeSn, at 1.7 and 2.6 times the measured."}, "notes": ["BoltzTraP2 interpolated the bands from 335 irreducible k-points. The sums over the Fermi surface are at 300 K, without spin–orbit coupling. The plasma frequency is Drude's, unscreened. All electrons are taken to have one mean free path λ, which isn't calculated. Correlations that make electrons heavier are left out."], "values": {"plasma_frequency_eV": 4.06, "rms_fermi_velocity_1e5_m_per_s": 6.16, "resistivity_times_mean_free_path_1e-16_ohm_m2": 20.1, "lowest_plasma_frequency_eV": 3.36, "highest_plasma_frequency_eV": 4.37, "resistivity_times_mean_free_path_along_best_axis_1e-16_ohm_m2": 17.7, "resistivity_times_mean_free_path_along_worst_axis_1e-16_ohm_m2": 27.6}, "structure": {"cell": {"a": 3.973, "c": 19.752}, "sites": [["Sc", "2a", 0, 0, 0], ["Pt", "2b", 0, 0, 0.5], ["Pt", "4d", 0, 0.5, 0.25], ["Pt", "8g", 0, 0.5, 0.1037], ["Si", "4e", 0, 0, 0.3253]], "relaxed_in": "r²SCAN", "starting_structure": "a calculated one from the Alexandria database"}, "ground_state": {"method": "r²SCAN", "program": "dft", "energy_above_hull_meV_per_atom": 2, "magnetic_order": "none"}, "notes_on_the_results": {"notes": ["The plasma frequency is 4.37 eV in the ab plane and 3.36 along c, with a root mean square of 4.06. On their own k-mesh, these sums have 0.26 states per eV and atom at the Fermi level.", "The resistivity times λ is 17.7 × 10⁻¹⁶ Ω m² in the ab plane and 27.6 along c, with a harmonic mean of 20.1."]}, "run_times": {"this_property": ["r²SCAN single point with band energies (10 atoms, 288 k-points, bands at 65 k-points): 19 s on 4 vCPUs (AMD EPYC).", "r²SCAN single point with band energies, 4 runs (10 atoms, 288 k-points): from 10 s (bands at 157 k-points) to 18 s (bands at 320 k-points) on 16 vCPUs (AMD EPYC), summing to 60 s.", "BoltzTraP2, band interpolation and Boltzmann transport, 3 runs (10 atoms, 7 bands): from 12 s (65 irreducible k-points) to 16 s (335 irreducible k-points) on 4 vCPUs (AMD EPYC), summing to 42 s.", "Together these used 20 vCPU-minutes."]}}